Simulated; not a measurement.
{"property": "capture of carriers at a defect's level", "host": "4H-SiC", "formula": "SiC", "space_group": "P6_3mc", "defect": "Sc on a site of Si next to Sc on a site of Si", "symbol": "Sc_Si–Sc_Si", "level": "(-1/-2)", "lies_on": "the quasi-cubic site of Si and the quasi-cubic site of Si", "series": ["Capture at the levels of Sc_Si–Sc_Si in 4H-SiC", "Capture at the (-1/-2) level of Sc_Si in 4H-SiC, alone and with a neighbouring defect"], "method": "Every value is calculated by DFT, and not measured, in our plane-wave PAW DFT code. Each is under its method's name: the screened hybrid HSE06; DD-r²SCAN, which is r²SCAN with a share of 1/ε∞ = 0.151 of unscreened exact exchange; the middle-range hybrid HISS; or plain r²SCAN, whose gap is too narrow. The cell has 160 sites, on r²SCAN's lattice, with a shifted 2×2×2 k-mesh and smooth cutoffs centred on 390 eV (HSE06, DD-r²SCAN, HISS and r²SCAN). Each charge's start came from a search of many sites, shapes and spins in r²SCAN and HSE06, on an earlier build. HSE06 relaxed those starts. To find two states that a downhill path joins, one charge's structure is then given the other charge and relaxed. Each method relaxed both states at those spins, and followed each along the line through the minima, with closed shells kept unpolarised. Lower electronic states were searched for at both minima's structures, and not at the other points. The points take a looser SCF tolerance than the default, which moved a test's energy by under 0.2 meV. Where the carrier leaves its orbital on the defect, the difference of the two curves is extended as a straight line. Levels have Kumagai and Oba's correction (Phys. Rev. B 89, 195205), and count from that method's own band edges. The ions beyond the cell are added, as a second vibration that a point charge displaces, to the relaxation energies, Huang–Rhys factors, light, barriers and cross-sections. Cross-sections follow Alkauskas, Yan and Van de Walle (Phys. Rev. B 90, 075202), on each method's anharmonic curves. All take HSE06's electron–phonon coupling with the bands within 26 meV of the edge, uncorrected for the cell's charge, and a point charge's Sommerfeld factor at HSE06's harmonic mean mass. That analysis is by our own code. There is no spin–orbit coupling, dispersion term, vibrational entropy or narrowing of the gap by vibrations.", "lab_check": {"result": "This kind missed most of the marks that were set before it was compared with measurements. Only its levels passed. The figures are HSE06's, mostly for Si, Ge and GaN, and no gate oxide or silicon nitride was checked.", "levels": "Passed in HSE06 and DD-r²SCAN, and missed in the other two. 55 of 57 were found, and missed by 0.13 eV on average (10% of the gap), and by up to 0.67. DD-r²SCAN's missed by 0.13, HISS's by 0.18 and r²SCAN's by 0.28. Differences within a host missed by 0.14 eV, which is 90% of their mean size, though those over 0.2 eV had the right sign in 93% of pairs. The only three in oxides (Ga₂O₃ and ZnO) were all about 0.4 eV too shallow (34 to 71% of their depth). HSE06's gaps of GaN and AlN are 8% too narrow, and the other hybrids' 5 to 16% too wide. Oxides' gaps may be further off.", "relaxation_energies": "Missed. 20 were too large by 0.17 eV on average (53% of the measured mean), as an offset and not a factor, and the other hybrids' were larger still. In GaN about 0.07 eV of that comes from how the measured ones are defined. Changes within a host were good to 28%, and those over 0.1 eV had the right sign in 96% of pairs. Ten phonon energies were 37% too low, largely as they leave out the ions beyond the cell.", "light": "Missed. All 16 energies were too low, by 0.45 eV on average (17%; DD-r²SCAN's missed by 12% and HISS's by 11%) and by up to 1.3 in ZnO, though changes over 0.2 eV within a host all had the right sign. Ten widths in GaN were within 11% on average, but their order was unreliable.", "cross_sections": "Missed badly. 30 of 44 got a value. The 16 that release under three times their relaxation energy were off by a median factor of 10, and by up to 10⁵. The other 14 were off by a median factor of about 6,000, and by up to 10¹⁰ or more, nearly all too low, as were all 7 at attractive centres.", "barriers": "Missed. The cross-sections' own had a value for only 11, which missed by 0.02 eV on average, or as much as their size. Of the 16 classical barriers on the curves, 8 were under 0.1 eV, and the rest were 0.12 to 2.3 eV. So a high barrier or a small cross-section here doesn't show that the real capture is slow."}, "known_error": "A random sample, of 69 levels of 25 defects, was repeated in HSE06 in a cell about twice as large, at one k-point. In gaps over 2 eV the levels moved by 0.3% of the gap on average, the relaxation energies by 1.5% of their mean and the barriers by 5% of theirs. In narrower gaps those were 1.3%, 7% and 27%, the last mostly in a few cases. Cross-sections typically moved under twofold, but at worst by over 10⁵ (in Ge). By the later, fuller set of those repeats, about one in nine distances between the minima, and one in seven Huang–Rhys factors, moved by 10% or more. Searching 26 crossings in all coordinates changed their barriers by about 20% of their mean, and lowered 5 by over 0.1 eV. In a small cell, VASP's HSE06 repeated 172 sums of the two relaxation energies to 0.3% of their mean in the wider gaps, and to 0.5% in the narrower. In one more it ended in another electronic state, and was 55% higher. A barrier that rests on an extended curve is rough. Searching 61 defects again, with three times the random moves, found a lower state at 7 of their 183 stable charges (4%).", "definitions": "Q is the mass-weighted distance along the straight line from the higher charge's minimum (x = 0) to the lower's (x = 1). A charge's relaxation energy is its energy at the other's structure above its own minimum. Its phonon energy is from the cell's curvature along Q about that minimum, and its Huang–Rhys factor counts the phonons in its relaxation. A barrier on the curves is the least classical energy at which the two states meet, with the carrier at its band's edge. Tunnelling or a crossing off the line can make a real activation energy far lower, and a repulsive centre's field adds to it. Marcus's is (released − λ)²/4λ, for the mean relaxation energy λ, where the two are within twofold. A capture is inverted if it releases more than the final charge's relaxation energy. Light's energies are vertical ones, between the level and that band's edge. They're given where they lie in the gap and both charges keep the carrier on the defect, and don't show that it glows. A width is at half height, for a Gaussian. It takes one vibration along the line for all those in the cell, and so is narrower than they would give wherever soft and stiff ones both take part. A cross-section is for direct capture by many phonons alone, into one final structure, and is the coefficient over √(3kT/m), with the density-of-states mass. It leaves out capture through excited or hydrogen-like states, other vibrations, Auger capture and light, so a real one can be far larger. The carrier is taken to be in its band, though many oxides trap holes by themselves. A host's atom between the sites, with an empty site beside it, has sometimes just swung aside by about 1 Å, with its bonds whole. A small v is a vacancy.", "notes_with_values_in_HSE06_unless_they_name_another_method": ["Some of these results are doubtful; see the notes after them."], "band_gap_eV": {"HSE06": 3.14, "DD-r²SCAN": 3.5, "HISS": 3.68, "r²SCAN": 2.61}, "level_above_valence_band_eV": {"HSE06": 0.93, "DD-r²SCAN": 1.1, "HISS": 1.23, "r²SCAN": 0.64}, "distance_between_the_minima_u½Å": {"HSE06": 0.85, "DD-r²SCAN": 0.85, "HISS": 0.88, "r²SCAN": 0.75}, "longest_move_of_an_atom_Å": {"HSE06": 0.08, "DD-r²SCAN": 0.09, "HISS": 0.09, "r²SCAN": 0.07}, "part_of_each_relaxation_energy_from_ions_beyond_the_cell_eV": 0.09, "states": [{"charge": -1, "net_spin_μB": 1, "structure_in_HSE06": "Those two atoms are 3.11 Å apart.", "relaxation_energy_eV": {"HSE06": 0.33, "DD-r²SCAN": 0.35, "HISS": 0.42, "r²SCAN": 0.15}, "phonon_energy_meV": {"HSE06": 55, "DD-r²SCAN": 56, "HISS": 60, "r²SCAN": 43}, "Huang_Rhys_factor": {"HSE06": 5.2, "DD-r²SCAN": 5.5, "HISS": 6.2, "r²SCAN": 2.0}}, {"charge": -2, "net_spin_μB": 0, "structure_in_HSE06": "One Sc lies on a 4-fold site of Si, with 4 C at 2.05 to 2.14 Å. One Sc lies on a 4-fold site of Si, with 4 C at 2.05 to 2.14 Å. Those two atoms are 3.15 Å apart.", "relaxation_energy_eV": {"HSE06": 0.37, "DD-r²SCAN": 0.39, "HISS": 0.44, "r²SCAN": 0.29}, "phonon_energy_meV": {"HSE06": 58, "DD-r²SCAN": 59, "HISS": 62, "r²SCAN": 55}, "Huang_Rhys_factor": {"HSE06": 5.7, "DD-r²SCAN": 5.8, "HISS": 6.3, "r²SCAN": 4.4}}], "electron_capture": {"reaction": "Sc_Si–Sc_Si(-1) + e⁻ → Sc_Si–Sc_Si(-2)", "centre": "repulsive", "energy_released_eV": {"HSE06": 2.21, "DD-r²SCAN": 2.4, "HISS": 2.46, "r²SCAN": 1.97}, "barrier_on_the_curves_eV": {"DD-r²SCAN": "over 2.5"}, "Marcus's_barrier_eV": {"HSE06": 2.46, "DD-r²SCAN": "over 2.5", "HISS": 2.41}, "emitted_light_eV": {"HSE06": 1.84, "DD-r²SCAN": 2.02, "HISS": 2.02, "r²SCAN": 1.67}, "its_width_at_0_K_eV": {"HSE06": 0.39, "DD-r²SCAN": 0.4, "HISS": 0.42, "r²SCAN": 0.37}, "absorbed_light_that_frees_the_carrier_eV": {"HSE06": 2.55, "DD-r²SCAN": 2.76, "HISS": 2.87, "r²SCAN": 2.11}, "doubts_on_the_cross_section": "In HSE06 the capture releases over three times its relaxation energy, where one vibration gives far too little, and other routes usually take over.", "direct_multiphonon_cross_section_at_300_K_cm²": {"HSE06": "under 1e-24", "DD-r²SCAN": "under 1e-24", "HISS": "under 1e-24", "r²SCAN": "under 1e-24"}, "in_HSE06": {"coupling_eV_per_u½Å": 0.0048, "coupling_taken_at": "Sc_Si–Sc_Si(-2)", "Sommerfeld_factor_at_300_K": 0.014}}, "hole_capture": {"reaction": "Sc_Si–Sc_Si(-2) + h⁺ → Sc_Si–Sc_Si(-1)", "centre": "attractive", "energy_released_eV": {"HSE06": 0.93, "DD-r²SCAN": 1.1, "HISS": 1.23, "r²SCAN": 0.64}, "barrier_rests_on_an_extended_curve_in": "HSE06, DD-r²SCAN and HISS", "barrier_on_the_curves_eV": {"r²SCAN": "not found, as the level stops moving"}, "Marcus's_barrier_eV": {"HSE06": 0.23, "DD-r²SCAN": 0.36, "HISS": 0.37}, "emitted_light_eV": {"HSE06": 0.6, "DD-r²SCAN": 0.75, "HISS": 0.81, "r²SCAN": 0.5}, "its_width_at_0_K_eV": {"HSE06": 0.34, "DD-r²SCAN": 0.36, "HISS": 0.4, "r²SCAN": 0.25}, "absorbed_light_that_frees_the_carrier_eV": {"HSE06": 1.3, "DD-r²SCAN": 1.49, "HISS": 1.66, "r²SCAN": 0.93}, "doubts_on_the_cross_section": "An attractive centre often captures much faster through its hydrogen-like states.", "direct_multiphonon_cross_section_at_300_K_cm²": {"HSE06": 6.4e-16, "DD-r²SCAN": 1.2e-16, "HISS": 8.8e-17}, "its_range_among_the_hybrids_in_decades": 0.9, "in_HSE06": {"coupling_eV_per_u½Å": 0.024, "coupling_taken_at": "Sc_Si–Sc_Si(-1)", "Sommerfeld_factor_at_300_K": 27.0, "coefficient_at_300_K_cm³_per_s": 5.9e-09, "cross_section_cm²": {"150 K": 9.6e-16, "450 K": 6.7e-16}, "its_activation_energy_near_300_K_eV": 0.0}}, "agreement_between_methods": {"the_level_lies": {"in the gap's lower half": "HSE06, DD-r²SCAN, HISS and r²SCAN"}, "the_lower_barrier_on_the_curves_is": {"the hole's": "HSE06, DD-r²SCAN and HISS"}, "the_electron's_capture_is": {"inverted": "HSE06, DD-r²SCAN, HISS and r²SCAN"}, "the_hole's_capture_is": {"inverted": "HSE06, DD-r²SCAN, HISS and r²SCAN"}, "range_of_λ_among_the_hybrids_as_percent_of_its_mean": 19}, "atoms_in_HSE06": {"orbital_that_takes_the_carrier": "By Löwdin's projections at x = 0.5 and one k-point, which can make like atoms differ, it has 49% on C5 (mostly p), 9% on Sc1 (mostly d) and 8% on Sc2 (mostly d), and 4% on the half of the atoms that is furthest from the defect.", "bonds_and_near_distances_that_change_most_Å_from_-1_to_-2": ["C5–Sc2 2.109 → 2.053", "C5–Sc1 2.101 → 2.048", "Si1–C5 1.823 → 1.782", "C5–Si2 1.815 → 1.778", "C1–Sc2 2.090 → 2.116", "Si2–C8 1.885 → 1.910"], "columns": "atom | place at x = 0, in Å from the defect's middle | move to x = 1, in Å | moments at x = 0 and 1, in μB | Bader charges likewise", "nearest_atoms": ["Sc1 | 0.78 1.34 0.00 | 0.03 0.01 -0.01 | 0.10 0.00 | 1.78 1.77", "Sc2 | -0.78 -1.34 0.00 | 0.02 -0.02 -0.01 | 0.08 0.00 | 1.78 1.78", "C1 | -2.49 -0.33 -0.66 | 0.00 0.00 -0.01 | 0.01 0.00 | -2.77 -2.79", "C2 | -0.95 2.32 -0.65 | 0.00 0.00 -0.01 | 0.01 0.00 | -2.76 -2.79", "C3 | -0.74 -3.34 -0.64 | 0.00 -0.03 -0.01 | 0.01 0.00 | -2.76 -2.78", "C4 | 2.54 2.31 -0.64 | 0.03 0.02 -0.01 | 0.01 0.00 | -2.76 -2.78", "C5 | 1.04 -0.60 -0.76 | -0.05 0.04 0.04 | 0.47 0.00 | -2.19 -2.60", "Si1 | 0.86 -0.49 -2.57 | -0.02 0.01 0.08 | 0.04 0.00 | 2.87 2.87", "Si2 | 2.45 -1.39 0.07 | -0.07 0.03 -0.03 | 0.04 0.00 | 2.88 2.88", "C8 | 2.35 -1.35 1.95 | 0.00 0.00 0.00 | 0.00 0.00 | -2.87 -2.87"]}, "curves_in_HSE06": {"columns": "x | Q in u½Å | the cell's energy in eV above its own minimum, of Sc_Si–Sc_Si(-1) | of Sc_Si–Sc_Si(-2). Brackets mark a point that the curve leaves out, as one charge's electrons are changing their state there or before it, and a dash one that wasn't obtained.", "points": ["-3.19 | -2.71 | 2.590 | 4.640", "-1.52 | -1.29 | 0.599 | 1.757", "-0.74 | -0.63 | 0.143 | 0.854", "0.00 | 0.00 | 0.000 | 0.285", "0.25 | 0.21 | 0.016 | 0.161", "0.50 | 0.42 | 0.063 | 0.072", "0.75 | 0.64 | 0.140 | 0.018", "1.00 | 0.85 | 0.242 | 0.000", "1.70 | 1.44 | (0.453) | 0.141", "2.44 | 2.07 | – | 0.602", "3.19 | 2.70 | – | 1.400", "3.98 | 3.37 | – | 2.597"]}, "host_crystal": {"primitive_cell_Å": ["3.0779 0.0000 0.0000", "-1.5390 2.6655 0.0000", "0.0000 0.0000 10.0772"], "supercell_matrix": [[0, 4, 0], [2, -1, -1], [-5, -2, 0]], "nearest_image_Å": 12.3, "means_over_directions_in_r²SCAN": {"optical_permittivity": 6.64, "static_permittivity": 10.0, "mean_longitudinal_optical_phonon_meV": 121}, "masses_of_one_band_and_valley_in_HSE06": {"electron": {"density_of_states": 0.35, "harmonic_mean": 0.34}, "hole": {"density_of_states": 1.6, "harmonic_mean": 0.68}}}, "notes_on_the_results": {"notes_with_values_in_HSE06_unless_they_name_another_method": ["In the search for starts this pair at -2 lay above its separated parts at every Fermi level, so there it isn't bound, and would last only while they can't move.", "In r²SCAN the level stops moving along the line before it reaches the valence band. An excited state, which an extended curve may follow, or other motions could still take it there, so this doesn't show that holes are captured slowly.", "In r²SCAN the carrier moves to other atoms on the way to the valence band, and the curves follow it. Its first orbital might still reach the band."]}, "run_times": ["HSE06 relaxation and search for lower electronic states in our DFT code, 3 runs (160 atoms): 21 to 32 s each on one H100.", "HSE06 in our DFT code: both charges' relaxations, the points of both curves, and the searches for lower electronic states (160 atoms): 161 s on one H100.", "HSE06 relaxation of the perfect supercell, and band edges in the primitive cell, in our DFT code (160 atoms): 12 s on one H200.", "HSE06 electron–phonon couplings with the band edges in our DFT code (160 atoms): 98 s on one H100.", "DD-r²SCAN in our DFT code: both charges' relaxations, the points of both curves, and the searches for lower electronic states (160 atoms): 196 s on one H100.", "DD-r²SCAN relaxation of the perfect supercell, and band edges in the primitive cell, in our DFT code (160 atoms): 15 s on one H100.", "HISS in our DFT code: both charges' relaxations, the points of both curves, and the searches for lower electronic states (160 atoms): 212 s on one H100.", "HISS relaxation of the perfect supercell, and band edges in the primitive cell, in our DFT code (160 atoms): 33 s on one H200.", "r²SCAN in our DFT code: both charges' relaxations, the points of both curves, and the searches for lower electronic states (160 atoms): 981 s on 32 vCPUs (AMD EPYC 9755).", "r²SCAN relaxation of the perfect supercell, and band edges in the primitive cell, in our DFT code (160 atoms): 17 s on 32 vCPUs (AMD EPYC)."]}